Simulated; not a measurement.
{"material": "Ga(010) on ZrSi(210) (FeB structure)", "family": "metal films on silicides and a germanide", "design": {"metal": "Ga(010)", "substrate": "ZrSi(210)"}, "interface": "Ga(010) on ZrSi(210) (FeB structure)", "metal_structure": "α-gallium", "model": "A clean film on a clean face, at 0 K. It is strained to a common cell with at least six of its atoms to a layer, and never to a smaller one or a multiple of that, even where the two lattices match, so it usually meets the face at many different sites. The work of adhesion is the work to part them, or twice the metal's surface energy if that is less. The contact angle follows from it by the Young–Dupré equation.", "method": "r²SCAN+rVV10 with PAW at 450 eV, in the DFT code. The learned potential PET-MAD searched for the face's reconstruction and the film's placing, and DFT relaxed the lowest that it found, with the ceramic's lower half held and the film's outer layers rigid. There is no dipole correction. Each material's crystal and surface energy, and an insulator's band edges, were calculated once beforehand, and aren't among this design's timed runs.", "check_against_measurements": {"summary": "No measurement of wetting was found for these crystals, so the values are unchecked. On insulating oxides and halides, the same method's changes were 0.73 J/m² off, against 0.84 for predicting none.", "properties": {}}, "known_limit": "The work to part is the strained film's, while the metal's surface energy is the unstrained one. The contact angle, the cap on the work of adhesion and any interface energy therefore mix the two, and may be biased where the strain changes the film's area by over 5%, as it does in this cell. The size of that bias wasn't calculated.", "caution": "Some of these results are doubtful; see the notes after them.", "work_of_adhesion_J_per_m2": 1.94, "work_to_part_J_per_m2": 1.94, "work_to_part_before_sides_relax_J_per_m2": 2.3, "work_to_part_by_PET_MAD_J_per_m2": 1.81, "given_back_as_sides_relax_J_per_m2": {"film": 0.25, "ceramic": 0.1}, "contact_angle_degrees": 62, "metal_surface_energy_J_per_m2": 1.32, "ceramic_surface_energy_mean_of_both_faces_J_per_m2": 1.79, "first_layer_above_highest_ceramic_atom_angstrom": 1.88, "first_layer_to_nearest_ceramic_atom": {"Ga–Si": {"least_angstrom": 2.47, "mean_angstrom": 2.68, "film_atoms": 10, "film_atoms_near_the_least": 8, "near_means_within_angstrom": 0.35}, "Ga–Zr": {"least_angstrom": 2.78, "mean_angstrom": 2.94, "film_atoms": 10, "film_atoms_near_the_least": 9, "near_means_within_angstrom": 0.35}}, "in_the_top_angstrom_of_a_cell_of_the_bare_face": "4 Si and 4 Zr", "area_angstrom2": 109.4, "film_principal_strains": [0.0586, 0.0316], "angle_as_laid_between_film_shortest_in_plane_bond_and_face_shortest_repeat_degrees": 29.3, "k_mesh": [3, 3, 1], "crystals": ["ZrSi is indexed in Pnma, with a = 6.993 Å, b = 3.785 Å, c = 5.306 Å, as DFT relaxed it. It started from the Materials Project's entry mp-893, which PET-MAD relaxed first.", "Ga is indexed in Cmce, with a = 4.461 Å, b = 7.564 Å, c = 4.491 Å, as DFT relaxed it."], "structure_relaxed_by_PET_MAD": {"cell_angstrom": [[-10.306, 0.0, 0.0], [0.0, -10.612, 0.0], [0.0, 0.0, 30.533]], "elements": ["Si", "Si", "Si", "Si", "Zr", "Zr", "Zr", "Zr", "Zr", "Zr", "Zr", "Zr", "Si", "Si", "Si", "Si", "Si", "Si", "Si", "Si", "Zr", "Zr", "Zr", "Zr", "Zr", "Zr", "Zr", "Zr", "Si", "Si", "Si", "Si", "Si", "Si", "Si", "Si", "Zr", "Zr", "Zr", "Zr", "Zr", "Zr", "Zr", "Zr", "Si", "Si", "Si", "Si", "Si", "Si", "Si", "Si", "Zr", "Zr", "Zr", "Zr", "Zr", "Zr", "Zr", "Zr", "Si", "Si", "Si", "Si", "Ga", "Ga", "Ga", "Ga", "Ga", "Ga", "Ga", "Ga", "Ga", "Ga", "Ga", "Ga", "Ga", "Ga", "Ga", "Ga", "Ga", "Ga", "Ga", "Ga", "Ga", "Ga", "Ga", "Ga", "Ga", "Ga", "Ga", "Ga", "Ga", "Ga", "Ga", "Ga", "Ga", "Ga", "Ga", "Ga", "Ga", "Ga", "Ga", "Ga", "Ga", "Ga", "Ga", "Ga", "Ga", "Ga", "Ga", "Ga", "Ga", "Ga", "Ga", "Ga", "Ga", "Ga", "Ga", "Ga", "Ga", "Ga", "Ga", "Ga"], "positions_angstrom": [[-3.272, -3.408, 5.5], [-3.272, -8.714, 5.5], [-8.425, -4.552, 5.5], [-8.425, -9.858, 5.5], [-0.593, -3.302, 5.85], [-0.593, -8.608, 5.85], [-5.746, -4.658, 5.85], [-5.746, -9.964, 5.85], [-2.663, -0.666, 6.326], [-2.663, -5.972, 6.326], [-7.816, -1.987, 6.326], [-7.816, -7.293, 6.326], [-5.083, -1.957, 6.205], [-5.083, -7.263, 6.205], [-10.236, -0.697, 6.206], [-10.236, -6.003, 6.206], [-6.059, -3.343, 8.141], [-6.059, -8.65, 8.141], [-0.906, -4.616, 8.142], [-0.906, -9.922, 8.142], [-3.336, -3.307, 8.307], [-3.336, -8.613, 8.307], [-8.488, -4.652, 8.307], [-8.488, -9.958, 8.307], [-5.422, -0.662, 8.825], [-5.422, -5.969, 8.825], [-0.268, -1.991, 8.825], [-0.268, -7.297, 8.825], [-7.848, -1.926, 8.988], [-7.848, -7.232, 8.988], [-2.694, -0.727, 8.988], [-2.694, -6.033, 8.988], [-8.788, -3.378, 10.702], [-8.799, -8.68, 10.693], [-3.634, -4.574, 10.682], [-3.633, -9.883, 10.691], [-6.052, -3.304, 10.89], [-6.061, -8.608, 10.884], [-0.905, -4.65, 10.904], [-0.903, -9.961, 10.896], [-8.108, -0.649, 11.381], [-8.122, -5.963, 11.401], [-2.935, -1.991, 11.43], [-2.971, -7.305, 11.392], [-0.223, -1.938, 11.611], [-0.248, -7.247, 11.595], [-5.375, -0.709, 11.561], [-5.394, -6.01, 11.578], [-6.347, -4.597, 13.355], [-6.33, -9.902, 13.336], [-1.16, -3.363, 13.406], [-1.218, -8.695, 13.39], [-8.778, -3.336, 13.418], [-8.78, -8.646, 13.397], [-3.607, -4.605, 13.367], [-3.64, -9.93, 13.391], [-0.5, -0.659, 14.092], [-0.551, -6.013, 14.042], [-5.691, -1.99, 13.943], [-5.719, -7.314, 14.006], [-2.959, -1.892, 14.21], [-2.997, -7.198, 14.137], [-8.107, -0.716, 14.08], [-8.132, -6.068, 14.182], [-17.07, -5.88, 16.389], [-10.336, -8.66, 15.896], [-8.705, -12.746, 16.089], [-14.676, -10.943, 15.99], [-12.709, -15.368, 15.957], [-9.135, -4.718, 16.141], [-14.136, -8.419, 16.125], [-12.346, -12.489, 16.578], [-17.91, -9.334, 15.902], [-15.224, -14.75, 15.821], [-16.279, -8.081, 17.475], [-10.185, -11.037, 17.331], [-6.937, -14.117, 17.569], [-14.796, -12.909, 17.63], [-11.806, -6.9, 17.198], [-8.717, -7.238, 17.414], [-12.482, -9.85, 17.46], [-10.965, -14.463, 17.609], [-17.014, -11.367, 17.304], [-14.479, -6.047, 17.616], [-8.878, -7.047, 19.827], [-13.001, -9.169, 19.827], [-10.939, -13.414, 19.827], [-17.123, -11.292, 19.827], [-15.062, -4.924, 19.827], [-17.803, -4.585, 19.827], [-11.62, -6.707, 19.827], [-9.558, -10.952, 19.827], [-15.742, -8.83, 19.827], [-13.681, -13.075, 19.827], [-7.848, -9.169, 21.252], [-11.97, -11.292, 21.252], [-9.909, -4.924, 21.252], [-16.093, -13.414, 21.252], [-14.031, -7.047, 21.252], [-16.773, -6.707, 21.252], [-10.589, -8.83, 21.252], [-8.528, -13.075, 21.252], [-14.712, -10.952, 21.252], [-12.65, -4.585, 21.252], [-17.123, -5.986, 23.609], [-10.939, -8.108, 23.609], [-8.878, -12.353, 23.609], [-15.062, -10.231, 23.609], [-13.001, -14.476, 23.609], [-9.558, -5.646, 23.609], [-13.681, -7.769, 23.609], [-11.62, -12.014, 23.609], [-17.803, -9.891, 23.609], [-15.742, -14.136, 23.609], [-16.093, -8.108, 25.033], [-9.909, -10.231, 25.033], [-7.848, -14.476, 25.033], [-14.031, -12.353, 25.033], [-11.97, -5.986, 25.033], [-8.528, -7.769, 25.033], [-12.65, -9.891, 25.033], [-10.589, -14.136, 25.033], [-16.773, -12.014, 25.033], [-14.711, -5.646, 25.033]]}, "structure_relaxed_by_DFT": {"cell_angstrom": [[-10.306, 0.0, 0.0], [0.0, -10.612, 0.0], [0.0, 0.0, 30.533]], "elements": ["Si", "Si", "Si", "Si", "Zr", "Zr", "Zr", "Zr", "Zr", "Zr", "Zr", "Zr", "Si", "Si", "Si", "Si", "Si", "Si", "Si", "Si", "Zr", "Zr", "Zr", "Zr", "Zr", "Zr", "Zr", "Zr", "Si", "Si", "Si", "Si", "Si", "Si", "Si", "Si", "Zr", "Zr", "Zr", "Zr", "Zr", "Zr", "Zr", "Zr", "Si", "Si", "Si", "Si", "Si", "Si", "Si", "Si", "Zr", "Zr", "Zr", "Zr", "Zr", "Zr", "Zr", "Zr", "Si", "Si", "Si", "Si", "Ga", "Ga", "Ga", "Ga", "Ga", "Ga", "Ga", "Ga", "Ga", "Ga", "Ga", "Ga", "Ga", "Ga", "Ga", "Ga", "Ga", "Ga", "Ga", "Ga", "Ga", "Ga", "Ga", "Ga", "Ga", "Ga", "Ga", "Ga", "Ga", "Ga", "Ga", "Ga", "Ga", "Ga", "Ga", "Ga", "Ga", "Ga", "Ga", "Ga", "Ga", "Ga", "Ga", "Ga", "Ga", "Ga", "Ga", "Ga", "Ga", "Ga", "Ga", "Ga", "Ga", "Ga", "Ga", "Ga", "Ga", "Ga", "Ga", "Ga"], "positions_angstrom": [[-3.272, -3.408, 5.5], [-3.272, -8.714, 5.5], [-8.425, -4.552, 5.5], [-8.425, -9.858, 5.5], [-0.593, -3.302, 5.85], [-0.593, -8.608, 5.85], [-5.746, -4.658, 5.85], [-5.746, -9.964, 5.85], [-2.663, -0.666, 6.326], [-2.663, -5.972, 6.326], [-7.816, -1.987, 6.326], [-7.816, -7.293, 6.326], [-5.083, -1.957, 6.205], [-5.083, -7.263, 6.205], [-10.236, -0.697, 6.206], [-10.236, -6.003, 6.206], [-6.059, -3.343, 8.141], [-6.059, -8.65, 8.141], [-0.906, -4.616, 8.142], [-0.906, -9.922, 8.142], [-3.336, -3.307, 8.307], [-3.336, -8.613, 8.307], [-8.488, -4.652, 8.307], [-8.488, -9.958, 8.307], [-5.422, -0.662, 8.825], [-5.422, -5.969, 8.825], [-0.268, -1.991, 8.825], [-0.268, -7.297, 8.825], [-7.848, -1.926, 8.988], [-7.848, -7.232, 8.988], [-2.694, -0.727, 8.988], [-2.694, -6.033, 8.988], [-8.829, -3.373, 10.692], [-8.834, -8.678, 10.692], [-3.675, -4.579, 10.672], [-3.673, -9.888, 10.692], [-6.095, -3.315, 10.893], [-6.103, -8.623, 10.898], [-0.946, -4.635, 10.898], [-0.943, -9.945, 10.912], [-8.176, -0.646, 11.37], [-8.188, -5.962, 11.383], [-3.013, -1.995, 11.399], [-3.038, -7.306, 11.373], [-0.295, -1.933, 11.586], [-0.315, -7.24, 11.591], [-5.447, -0.718, 11.559], [-5.466, -6.019, 11.571], [-6.426, -4.589, 13.343], [-6.386, -9.897, 13.356], [-1.236, -3.363, 13.384], [-1.286, -8.698, 13.398], [-8.852, -3.323, 13.39], [-8.852, -8.639, 13.382], [-3.679, -4.621, 13.334], [-3.708, -9.949, 13.386], [-0.585, -0.673, 14.046], [-0.621, -5.998, 14.01], [-5.762, -1.998, 13.942], [-5.78, -7.292, 13.998], [-3.022, -1.914, 14.168], [-3.063, -7.203, 14.108], [-8.173, -0.708, 14.054], [-8.196, -6.058, 14.157], [-17.221, -5.958, 16.43], [-10.406, -8.841, 15.826], [-8.728, -12.69, 16.036], [-14.759, -10.959, 15.973], [-12.812, -15.481, 15.94], [-9.239, -4.625, 16.039], [-14.234, -8.44, 16.06], [-12.519, -12.477, 16.56], [-18.02, -9.241, 15.901], [-15.351, -14.887, 15.729], [-16.36, -8.117, 17.433], [-10.318, -11.198, 17.315], [-7.021, -14.122, 17.48], [-14.928, -12.978, 17.568], [-12.025, -7.102, 17.146], [-9.254, -7.006, 17.284], [-12.52, -9.846, 17.386], [-11.075, -14.413, 17.524], [-17.082, -11.324, 17.253], [-14.611, -6.107, 17.587], [-8.945, -7.045, 19.779], [-13.067, -9.168, 19.779], [-11.006, -13.413, 19.779], [-17.19, -11.29, 19.779], [-15.129, -4.923, 19.779], [-17.87, -4.583, 19.779], [-11.686, -6.706, 19.779], [-9.625, -10.951, 19.779], [-15.809, -8.828, 19.779], [-13.748, -13.073, 19.779], [-7.914, -9.168, 21.204], [-12.037, -11.29, 21.204], [-9.976, -4.923, 21.204], [-16.159, -13.413, 21.204], [-14.098, -7.045, 21.204], [-16.839, -6.706, 21.204], [-10.656, -8.828, 21.204], [-8.594, -13.073, 21.204], [-14.778, -10.951, 21.204], [-12.717, -4.583, 21.204], [-17.19, -5.984, 23.561], [-11.006, -8.107, 23.561], [-8.945, -12.352, 23.561], [-15.129, -10.229, 23.561], [-13.067, -14.474, 23.561], [-9.625, -5.645, 23.561], [-13.748, -7.767, 23.561], [-11.686, -12.012, 23.561], [-17.87, -9.89, 23.561], [-15.809, -14.134, 23.561], [-16.159, -8.107, 24.986], [-9.976, -10.229, 24.986], [-7.914, -14.474, 24.986], [-14.098, -12.352, 24.986], [-12.037, -5.984, 24.986], [-8.594, -7.767, 24.986], [-12.717, -9.89, 24.986], [-10.656, -14.134, 24.986], [-16.839, -12.012, 24.986], [-14.778, -5.645, 24.986]]}, "notes_on_the_results": {"warnings": ["The first layer's atoms have moved sideways against one another by 0.8 Å in rms, so that layer has turned or rearranged under the rest of the film, and the results are for that structure. In PET-MAD this placing takes 1.81 J/m² to part, against a median of 1.78 for all 16.", "Ga(010) is a costly face of α-Ga (1.32 J/m², against 0.75 for (100) by the same method), so it overstates how strongly gallium can hold."]}, "run_times": ["search of a film's placings with PET-MAD (124 atoms): 125 s on 16 vCPUs (AMD EPYC).", "r²SCAN+rVV10 relaxation of a slab, 6 runs (60 to 124 atoms): 71 to 1,952 s each on 16 vCPUs (AMD EPYC, Intel Xeon)."]}